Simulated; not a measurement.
{"material": "A free film of cubic P-43m (the rhombohedral R3m phase before any strain) HfO2 with (111) faces, 5 layers of cations thick, at its crystal's own lattice, with 2 × (O replaced by NH) on each face of the cell", "series": ["A free film of cubic P-43m (the rhombohedral R3m phase before any strain) HfO2 with (111) faces, 5 layers of cations thick, at its crystal's own lattice, with both faces ended alike. What changes is the ending.", "A free film of HfO2 with faces that come from the fluorite cube's {111}, 5 layers of cations thick, at its crystal's own lattice, with 2 × (O replaced by NH) on each face of the cell. What changes is the phase and its face.", "A free film of a compound in the phase cubic P-43m (the rhombohedral R3m phase before any strain) with (111) faces, 5 layers of cations thick, at its crystal's own lattice, with 2 × (O replaced by NH) on each face of the cell. What changes is the compound."], "method": "Plane-wave PAW DFT in VASP 6.6.1, with static nuclei and a 600 eV cutoff, on a neutral periodic film of Hf20O36N4H4 with 14 Å of vacuum and a dipole correction. It was cut from the crystal's r²SCAN+rVV10 structure (indexed on a cell of 5.063, 5.063 and 5.063 Å at 90.0°, 90.0° and 90.0°), with a face of 7.160 × 7.160 Å at 60.0°. Energies are on a 1×2 k-mesh that is shifted off Γ. Levels are on a 2×2 one with Γ, which can miss a band's edge, and so are HSE06's energies, as differences from r²SCAN+rVV10's. One-shot HSE06 is HSE06's energy and levels on r²SCAN+rVV10's orbitals, without self-consistency. There is no vibrational energy, substrate or electrode. The learned potential PET-MAD, with an electrostatic term of ours, relaxed 1038 arrangements of a face on 1 cut of the crystal, with the inside held, and then 86 whole films. With its steps, r²SCAN+rVV10 relaxed 8 structures, and this is the lowest. The others ended +0.00, +0.05, +0.07, +0.11, +0.11, +0.26 and +0.26 eV from it. One that only DFT keeps may have little or no barrier against leaving its phase. No larger cell was searched, and no other phase unless the film fell into it. Every atom was free, with no symmetry. The other functionals' values are single points on that structure and on its crystal's. By our own marks, a film keeps its phase if at most a twentieth of its middle layers' bonds break, as few are new, and as vectors they lie within 0.11 Å of the crystal's on average. A bond that moves by over 1.2 Å counts as broken.", "known_errors": ["We have no measured energy for this sort of ending.", "The crystals' ionisation energies in HSE06, one-shot or self-consistent, against 9 from photoemission on oxides and GaN: 7% off on average (our mark is 10%), and 3 are too large in size; the changes between them are 71% off (mark 50%), and 24 of 27 go the right way. This missed our marks.", "A search with twice the effort, from another seed, found a lower form, by over 0.02 J/m², in 3 of 34 films with an ending or moved ions that keep their phase. The largest gain was 0.09 J/m², or 8% of their mean surface energy.", "The records give the forms so found, but a film with no such start may have missed as much.", "With hydrogen on the faces, the levels depend on which of several nearly tied arrangements is lowest. In 33 of our first 94 watered films with several forms, those within 0.1 eV of each other differed by over 0.5 eV in the vacuum's step, and by up to 1.9 eV, or 30% of an ionisation energy.", "In PBEsol, Quantum ESPRESSO's energies for each area differ from VASP's by 1.1% on average, in 82 of our bare films.", "On average over the 348 of our bare HfO2 films that had both, one-shot HSE06 differs from self-consistent HSE06 by 0.3% in the energy for each area, +0.05 eV (+0.6%) in the ionisation energy and +0.13 eV (+2.5%) in the gap.", "Another code, our DFT code, with its own PAW files, puts the polar, antipolar and tetragonal crystals' r²SCAN+rVV10 energies over the monoclinic's within 2.1 meV per cation of VASP's, and within 3.5%."], "doubts": ["Some of these results are doubtful; see the notes after them."], "thickness_at_the_crystal's_density_nm": 1.46, "r²SCAN+rVV10_phase": "Of the 64 bonds that its middle has as cut, it has broken 8, and it has made 0 new. As vectors they lie 0.55 Å from the crystal's. The coordination there is 6.7. So it has left its phase, as it was cut. Of the compound's crystals that we calculated, each turned and strained to fit, the nearest to its middle is polar orthorhombic (Pca2₁), with the atoms a root-mean-square 0.07 Å off, and the next is rhombohedral (R3), at 0.25 Å.", "energies": {"about": "The film's energy over that of its crystal and the gases, for the area of its two faces, so it's their mean. The cell takes up 4 NH3 and gives off 4 H2O, as free molecules at 0 K.", "excess_energy_J_per_m2": {"r²SCAN+rVV10": 2.123, "r²SCAN": 1.865, "PBEsol": 1.761, "LDA": 2.048, "one-shot HSE06": 1.662, "spread_as_percent_of_the_main_value": 22}, "the_compound's_usual_phase": "monoclinic (P2₁/c)", "the_film's_energy_over_that_phase's_crystal_and_the_gases_meV_per_cation": {"r²SCAN+rVV10": 740.6, "r²SCAN": 693.2, "PBEsol": 643.8, "LDA": 695.2, "one-shot HSE06": 645.4}, "its_own_crystal's_part_of_that_meV_per_cation": {"r²SCAN+rVV10": 152.1, "r²SCAN": 176.4, "PBEsol": 155.8, "LDA": 127.7, "one-shot HSE06": 184.8}, "coverage": "4.50 × (O replaced by NH) per nm²", "energy_of_the_change_from_the_bare_film_eV": {"for": "each (O replaced by NH)", "r²SCAN+rVV10": 0.886, "r²SCAN": 0.872, "PBEsol": 0.81, "LDA": 0.866, "one-shot HSE06": 0.745, "methods_agree_on_the_sign": "yes"}}, "r²SCAN+rVV10_stress": {"about": "The film's stress beyond its crystal's, as the mean of its two faces. It's positive where a face would shrink, and x is along the cell's first axis.", "excess_stress_N_per_m": {"xx": 1.17, "yy": 1.86, "xy": -1.49}}, "levels_eV": {"the_top's_vacuum_over_the_bottom's": {"r²SCAN+rVV10": -1.94, "r²SCAN": -1.94, "PBEsol": -1.76, "LDA": -1.79}, "about_the_edges": "Against the vacuum beside each face. The film's own edges are its last filled and first empty levels, wherever in the film they lie.", "the_film's_own_edges": {"r²SCAN+rVV10": {"top": {"ionisation_energy": 4.15, "electron_affinity": 1.38}, "bottom": {"ionisation_energy": 6.09, "electron_affinity": 3.31}, "gap": 2.78}, "one-shot HSE06": {"top": {"ionisation_energy": 4.8, "electron_affinity": 1.0}, "bottom": {"ionisation_energy": 6.73, "electron_affinity": 2.93}, "gap": 3.8}}}, "r²SCAN+rVV10_structure": {"about": "Coordinations are Hoppe's effective ones, with their weighted bond lengths. An anion's charge is Bader's, with its hydrogens'. A face's anions are those down to 1.2 Å under its outer layer of cations.", "space_group_within_0.05_A": "P1", "its_cut_leaves_two_like_faces": false, "the_crystal": {"coordination": 7.3, "bond_A": 2.161, "bader_charge_e": 2.68, "anions": ["8 O on 4 cations at 2.20 Å, -1.34 e"]}, "layers_of_cations_from_the_top": {"coordination": [5.8, 6.7, 6.7, 6.7, 5.8], "bond_A": [2.133, 2.118, 2.119, 2.123, 2.125], "bader_charge_e": [2.6, 2.66, 2.66, 2.65, 2.59]}, "spacings_between_them_A": [2.967, 2.97, 2.978, 2.917], "their_changes_from_the_crystal's_percent": [1.5, 1.6, 1.9, -0.2], "each_face's_anions_and_any_foreign_ones_inside": {"top": ["1 NH on 2 cations at 2.14 Å, -1.22 e", "1 NH on 3 cations at 2.27 Å, -1.24 e", "4 O on 3 cations at 2.14 Å, -1.35 e", "2 O on 4 cations at 2.17 Å, -1.34 e"], "bottom": ["1 N on 4 cations at 2.09 Å, -1.68 e", "1 NH2 on 2 cations at 2.30 Å, -0.63 e", "1 O on 2 cations at 2.00 Å, -1.27 e", "4 O on 3 cations at 2.14 Å, -1.33 e", "1 O on 4 cations at 2.20 Å, -1.32 e"]}, "cell_A": [[7.16, 0.0, 0.0], [3.58, 6.201, 0.0], [0.0, 0.0, 30.1]], "fractional_positions": {"H": "0.0141 0.1830 0.7676; 0.6229 0.6651 0.7660; 0.1786 0.6949 0.2362; 0.0971 0.9493 0.2324", "N": "0.0668 0.1659 0.7355; 0.6520 0.6541 0.7326; 0.5520 0.9866 0.3245; 0.1250 0.8311 0.2546", "O": "0.1820 0.6257 0.7223; 0.6559 0.1586 0.7112; 0.3350 0.8302 0.6735; 0.8472 0.7794 0.6721; 0.2679 0.2557 0.6694; 0.7860 0.4153 0.6602; 0.3871 0.5112 0.6327; 0.9881 0.9989 0.6313; 0.5334 0.9563 0.6214; 0.0098 0.5037 0.6000; 0.6746 0.1771 0.5773; 0.1917 0.1143 0.5749; 0.6054 0.5990 0.5711; 0.1296 0.7646 0.5614; 0.7208 0.8599 0.5346; 0.3297 0.3404 0.5321; 0.8749 0.3025 0.5222; 0.3513 0.8491 0.5009; 0.0137 0.5260 0.4791; 0.5320 0.4600 0.4767; 0.9462 0.9451 0.4728; 0.4709 0.1101 0.4622; 0.0621 0.2091 0.4357; 0.6746 0.6788 0.4324; 0.2157 0.6455 0.4242; 0.6927 0.1958 0.4018; 0.3496 0.8712 0.3818; 0.8784 0.8040 0.3777; 0.2869 0.3003 0.3742; 0.8168 0.4541 0.3625; 0.4040 0.5569 0.3350; 0.0148 0.0262 0.3347; 0.0345 0.5538 0.2998; 0.6807 0.2166 0.2802; 0.1897 0.1699 0.2780; 0.6293 0.6395 0.2725", "Hf": "0.9900 0.4606 0.7013; 0.0146 0.9442 0.6978; 0.5005 0.4903 0.6962; 0.5281 0.9597 0.6916; 0.3359 0.8058 0.6025; 0.3467 0.2842 0.5996; 0.8538 0.8296 0.5967; 0.8663 0.3098 0.5938; 0.6743 0.1518 0.5042; 0.6881 0.6288 0.5004; 0.1954 0.1744 0.4977; 0.2092 0.6538 0.4957; 0.0146 0.5006 0.4071; 0.0306 0.9754 0.4028; 0.5302 0.5208 0.3975; 0.5494 0.9963 0.3948; 0.3665 0.3082 0.3067; 0.3614 0.8500 0.3052; 0.8661 0.8816 0.3047; 0.8652 0.3667 0.2978"}}, "notes_on_the_results": {"doubts": ["This film has left the phase that it was cut from, so its values are those of what it became, and its energy for each area isn't that phase's surface energy. ", "The bare film keeps this phase only while its symmetry is held, and the ending's energy counts from that held film."]}, "run_times": ["a crystal's r²SCAN+rVV10 relaxation in VASP, with steps from PET-MAD, 6 runs (12 atoms): 264 to 519 s each on 8 vCPUs (AMD EPYC).", "a search of the faces with the learned potential PET-MAD, 5 runs (60 to 64 atoms): 497 to 755 s each on 16 vCPUs (AMD EPYC, Intel Xeon).", "a film's r²SCAN+rVV10 relaxation in VASP, with steps from PET-MAD, 16 runs (60 to 64 atoms): 818 to 2,257 s each on 16 vCPUs (AMD EPYC, Intel Xeon).", "relaxations with the learned potential PET-MAD, 2 runs (60 to 64 atoms): 91 to 122 s each on 8 vCPUs (AMD EPYC).", "a film's single points in VASP, in r²SCAN+rVV10, r²SCAN, PBEsol and the LDA, with Bader's charges by critic2, 2 runs (60 to 64 atoms): 945 to 1,056 s each on 16 vCPUs (AMD EPYC).", "a film's one-shot HSE06 single point in VASP, after one in r²SCAN+rVV10, 2 runs (60 to 64 atoms): 1,663 to 1,913 s each on 16 vCPUs (Intel Xeon).", "a crystal's single points in VASP, in r²SCAN+rVV10, r²SCAN, PBEsol and the LDA, with Bader's charges by critic2, 2 runs (12 atoms): 249 to 277 s each on 8 vCPUs (AMD EPYC).", "a crystal's one-shot HSE06 single point in VASP, after one in r²SCAN+rVV10, 3 runs (12 atoms): 135 to 213 s each on 8 vCPUs (AMD EPYC).", "a crystal's r²SCAN+rVV10 relaxation in VASP, with steps from PET-MAD, 3 runs (12 to 24 atoms): 415 to 482 s each on 16 vCPUs (AMD EPYC).", "a crystal's single points in VASP, in r²SCAN+rVV10, r²SCAN, PBEsol and the LDA, with Bader's charges by critic2 (12 atoms): 176 s on 16 vCPUs (AMD EPYC).", "a molecule's r²SCAN+rVV10 relaxation in VASP, and its single points in the other functionals, 2 runs (3 to 4 atoms): 344 to 457 s each on 16 vCPUs (AMD EPYC, Intel Xeon)."]}